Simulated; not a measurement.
{"formula": "LiCeTe2", "space_group": "R-3m", "property": "magnetic ground state among collinear orders", "method": {"name": "r²SCAN+rVV10", "program": "dft", "known_error": "On compounds of Ce, Yb and the actinides in our tests, it told rightly whether a magnet has a net moment or is an antiferromagnet in 29 of 41, and gave moments to 30 of 43 that have no magnetic order. Its competing phases and elements may have used any of our builds. Put on one zero, their energies agreed within 0.13 meV per atom in nine of ten, but about one magnetic run in fifty ended in another state."}, "notes": ["The moments are spins alone, and a site's is that within a sphere whose radius is about 0.4 of its atom's shortest bond.", "The values with spin–orbit coupling rest on a further run, with no atom moved and the spins started along c. All the others leave it out. A small change in Ce's spin doesn't show that the coupling matters little.", "r²SCAN leaves the 4f electron of trivalent Ce at the Fermi level, which can make an insulator a metal. A partly filled 4f shell has several states in r²SCAN, and a calculation can end in one that is up to 0.1 eV per atom above the lowest.", "The nearest spins form triangles, whose three spins can't all be opposed. So a non-collinear order, which this search leaves out, may be lower.", "The moment on Ce is the spin alone, without the orbital moment, which opposes the spin and is usually larger."], "caution": "Some of these results are doubtful; see the notes after them.", "values": {"magnetic_order": "antiferromagnetic", "kind_of_order_is_decided_in_this_method": true, "net_moment_μB_per_formula_unit": 0.0, "site_moments_μB": {"Ce": [1.04, -1.04]}, "with_spin_orbit": {"sizes_of_spin_moments_μB": {"Ce": 1.03}}, "without_it_on_the_same_k_points": {"sizes_of_spin_moments_μB": {"Ce": 1.04}}, "list_of_orders": [{"order": "the ground state's order (spins opposed in 2/3 of the Ce–Ce pairs at 4.50 Å and 1/3 at 7.50 Å)", "energy_meV_per_magnetic_atom": -1.1}, {"order": "spins opposed in 2/3 of the Ce–Ce pairs at 4.50 Å and 2/3 at 7.50 Å", "energy_meV_per_magnetic_atom": -0.9}, {"order": "spins opposed in none of the Ce–Ce pairs at 4.50 Å and all at 7.50 Å", "energy_meV_per_magnetic_atom": -0.2}, {"order": "parallel spins", "energy_meV_per_magnetic_atom": 0}]}, "structure": {"cell": {"a": 4.495, "c": 21.1}, "sites": [["Li", "3a", 0, 0, 0], ["Ce", "3b", 0, 0, 0.5], ["Te", "6c", 0, 0, 0.2541]], "relaxed_in": "r²SCAN+rVV10", "starting_structure": "a calculated one from the Alexandria database"}, "ground_state": {"method": "r²SCAN+rVV10", "program": "dft", "energy_above_hull_meV_per_atom": 15}, "notes_on_the_results": {"notes": ["By their coarse meshes of k-points, the list's energies can be several meV off.", "Spins are opposed in 2/3 of the Ce–Ce pairs at 4.50 Å. The spins form alternating (101) layers, 3.8 Å apart.", "This is the lowest state found from five collinear starts. The list's distances and energies, per Ce, are from rougher runs with fewer k-points, on the structure relaxed from parallel spins. With the full k-points, and relaxed only where that promised a gain, this state lies 1.1 meV per Ce below parallel spins. Relaxing this order promised next to no gain, so its structure is the one to which the parallel start relaxed. The list leaves out the state without moments, which lies at +647.", "Beside the open 4f shell of trivalent Ce, the gap in r²SCAN+rVV10 usually opens at the 4f levels, and one of this size was typically a third of HSE06's in our tests."]}}